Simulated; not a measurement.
{"formula": "Sr2MgCu3Ga4", "space_group": "P-4m2", "property": "orbital make-up of the electronic states", "method": {"name": "r²SCAN, with Löwdin's projections of the states", "program": "our DFT code", "known_error": "In our tests on 61 crystals, our DFT code and VASP agreed within 0.05 eV on a centre and 1 point on a share nine times in ten, but another choice of orbitals often changes a share by 10 to 60% of itself, and typically moves a centre by 0.1 eV, or by 0.3 for an early metal's d and 0.7 for a metal's p."}, "notes": ["Our DFT code projects the states on free atoms' orbitals, made orthogonal by Löwdin's method, and our own script averages over energy, so counts and shares are approximate.", "A shell's centre is the mean energy of the middle 80% of its filled states, over all its element's atoms, and its marks are the means around their 10% and 90% points. Its count includes its share of the bonds, so a formally empty shell has one too.", "Energies are from the Fermi level, and states are counted down to −12 eV, or −17 for Ga 4s and Ga 4p. A shell may have gaps between its marks, so its centre is a mean and needn't be a level. Weight in a distant band can pull a mark far out, and the centre too.", "Densities of states are of both spins, and are converged to about 5%, except beside narrow peaks and in dips. Those at the Fermi level are averaged over about 0.1 eV, so beside a steep edge they take in its tail.", "The rest of the states lies in shells that aren't named, such as most elements' outer s, or in no orbital, as between the atoms. Most metals' empty p shells aren't projected on, so their neighbours' counts and shares take in part of that weight.", "The empty d shell of Sr is projected on for the shares, and not for the counts.", "The d shell of Sr is wide enough to take in part of the neighbours' states, so its weight at the Fermi level can be too high."], "values": {"filled_shells": {"Cu 3d": {"electrons_per_atom": 9.7, "centre_eV": -3.09, "lower_mark_eV": -3.7, "upper_mark_eV": -2.4}, "Ga 4s": {"electrons_per_atom": 1.5, "centre_eV": -6.08, "lower_mark_eV": -8.3, "upper_mark_eV": -1.8}, "Ga 4p": {"electrons_per_atom": 2.8, "centre_eV": -2.12, "lower_mark_eV": -5.5, "upper_mark_eV": -0.3}}, "states_at_the_fermi_level_per_eV_per_atom": 0.51, "mean_states_per_eV_per_atom_in_ranges_from_the_fermi_level": {"−1.5 to 0 eV": 0.49, "−0.3 to 0 eV": 0.53, "0 to 0.3 eV": 0.48, "0 to 1.5 eV": 0.37}, "shares_at_the_fermi_level_percent": {"Ga 4p": 58, "Sr 4d": 22, "Cu 3d": 7, "Ga 4s": 3, "the rest": 10}, "states_at_the_fermi_level_per_eV_per_atom_of_its_element": {"Sr 4d": 0.57, "Cu 3d": 0.12, "Ga 4s": 0.044, "Ga 4p": 0.74}}, "structure": {"cell": {"a": 4.279, "c": 10.844}, "sites": [["Sr", "2g", 0, 0.5, 0.2608], ["Mg", "1a", 0, 0, 0], ["Cu", "1b", 0.5, 0.5, 0], ["Cu", "2g", 0, 0.5, 0.6213], ["Ga", "1c", 0.5, 0.5, 0.5], ["Ga", "1d", 0, 0, 0.5], ["Ga", "2g", 0, 0.5, 0.8529]], "relaxed_in": "r²SCAN", "starting_structure": "a calculated one from the Alexandria database"}, "ground_state": {"method": "r²SCAN", "program": "our DFT code", "energy_above_hull_meV_per_atom": 103, "magnetic_order": "none"}, "notes_on_the_results": {"notes": ["Within 1.5 eV of the Fermi level the density of states, per eV and atom and averaged over about 0.1 eV, is highest (0.60) at −0.60 eV. Within 1.5 eV of the Fermi level it is lowest (0.27) at the upper end of that range."]}, "run_times": {"this_property": ["Our DFT code, r²SCAN single point with density of states, 2 runs (10 atoms, 256 k-points, 1,350-point k-mesh for the density of states): 54 to 58 s each on 16 vCPUs (Intel Xeon).", "Of these, the runs added for the analysis of the shells (methods run: r²SCAN) used 14 vCPU-minutes.", "Of these, the runs added for the analysis of the Fermi level (methods run: r²SCAN) used 15 vCPU-minutes.", "A calculation may also rest on runs that weren't added for it."]}}